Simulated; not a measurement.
{"formula": "BaSrPd2Zn2", "space_group": "P-3m1", "property": "relaxed structure and formation energy", "method": {"name": "r²SCAN", "program": "dft", "known_error": "On alloys and other crystals with few anions or none in our tests, it missed measured formation enthalpies by 0.05 eV per atom and volumes by 1.5% on average. Its competing phases and elements may have used any of our builds. Put on one zero, their energies agreed within 0.13 meV per atom in nine of ten, but about one magnetic run in fifty ended in another state."}, "notes": ["A learned potential took the relaxation's first steps, and DFT finished it. No distortion of lower symmetry was looked for, except any that an order of spins or orbitals brings, so the crystal may be unstable against one.", "The hull is built from a list of measured and predicted phases of these elements, in the same method. Most of those were relaxed by a learned potential and then loosely by DFT, which in a few left the potential's cell as it was.", "In our tests the cohesive energies of 22 transition metals missed by 0.4 eV per atom on average, and a compound carries its elements' errors in proportion.", "The states at the Fermi level are averaged over about 0.1 eV.", "Our list of phases has no other structure of this formula, so none was compared."], "structure": {"cell": {"a": 4.429, "c": 8.91}, "sites": [["Ba", "1a", 0, 0, 0], ["Sr", "1b", 0, 0, 0.5], ["Pd", "2d", "1/3", "2/3", 0.2627], ["Zn", "2d", "1/3", "2/3", 0.7348]], "relaxed_in": "r²SCAN", "before_relaxation": {"source": "a calculated one from the Alexandria database", "space_group": "P-3m1", "cell": {"a": 4.486, "c": 8.901}, "sites": [["Ba", "1a", 0, 0, 0], ["Sr", "1b", 0, 0, 0.5], ["Pd", "2d", "1/3", "2/3", 0.264], ["Zn", "2d", "1/3", "2/3", 0.7343]]}}, "values": {"formation_energy_eV_per_atom": -0.56, "energy_above_hull_meV_per_atom": 0, "cohesive_energy_eV_per_atom": 3.06, "band_gap_eV": 0.0, "states_at_fermi_level_per_eV_per_atom": 0.44, "unenhanced_sommerfeld_coefficient_mJ_per_K2_per_mol_of_atoms": 1.04, "density_g_per_cm3": 6.24, "volume_Å3_per_atom": 25.22, "magnetic_order": "none", "dimensions_of_bonding": 3, "is_polar": false, "nearest_neighbours_Å": {"Pd–Zn": 2.56, "Sr–Zn": 3.3, "Ba–Pd": 3.47}, "neighbours": {"Ba": "6 Pd at 3.47 Å and 6 Zn at 3.48 Å", "Sr": "6 Zn at 3.30 Å and 6 Pd at 3.32 Å", "Pd": "3 Zn at 2.56 Å, 3 Sr at 3.32 Å and 3 Ba at 3.47 Å", "Zn": "3 Pd at 2.56 Å, 3 Sr at 3.30 Å and 3 Ba at 3.48 Å"}, "lowest_mixture_of_other_formulas": [{"formula": "BaPdZn", "space_group": "P6_3/mmc", "share_of_atoms": 0.5, "formation_energy_eV_per_atom": -0.546, "structure_is_from": "OQMD"}, {"formula": "SrPdZn", "space_group": "P6_3/mmc", "share_of_atoms": 0.5, "formation_energy_eV_per_atom": -0.573, "structure_is_from": "Alexandria"}], "energy_above_that_mixture_meV_per_atom": 0}, "notes_on_the_results": {"notes": ["The formation energy is relative to bcc Ba, fcc Sr (ferromagnetic in r²SCAN, unlike the real metal; the moments lower that metal by about 8 meV per Sr atom), fcc Pd (ferromagnetic in r²SCAN, unlike the real metal; the moments lower that metal by about 10 meV per Pd atom) and hcp Zn.", "No lower state came from starting with parallel spins."]}, "run_times": {"relaxation_and_ground_state": ["The learned potential PET-MAD, first guess at the structure, which DFT may not use (6 atoms): 14 s on 4 vCPUs (AMD EPYC).", "r²SCAN single point, 5 runs (6 atoms): from 6 s (243 k-points, light settings) to 14 s (726 k-points) on 4 vCPUs (AMD EPYC), summing to 47 s.", "r²SCAN relaxation (6 atoms, 375 k-points, 5 steps): 17 s on 4 vCPUs (AMD EPYC).", "r²SCAN relaxation (6 atoms, 726 k-points, 4 steps): 11 s on 16 vCPUs (AMD EPYC).", "r²SCAN single point with band energies (6 atoms, 375 k-points, bands at 208 k-points): 22 s on 4 vCPUs (AMD EPYC).", "Together these used 9.6 vCPU-minutes."]}}